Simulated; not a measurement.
{"property": "capture of carriers at a defect's level", "host": "monoclinic ZrO₂", "formula": "ZrO2", "space_group": "P2_1/c", "defect": "W on a site of Zr", "symbol": "W_Zr", "level": "(+1/0)", "series": ["Capture at the levels of W_Zr in monoclinic ZrO₂", "Capture at the (+1/0) level of W_Zr in monoclinic ZrO₂, alone and with a neighbouring defect", "Capture at the (+1/0) level of defects on a site of Zr in monoclinic ZrO₂", "Capture at the (+1/0) level of W on a cation's site, in several hosts"], "method": "Every value is calculated by DFT, and not measured, in our plane-wave PAW DFT code. Each is under its method's name: the screened hybrid HSE06; DD-r²SCAN, which is r²SCAN with a share of 1/ε∞ = 0.206 of unscreened exact exchange; the middle-range hybrid HISS; or plain r²SCAN, whose gap is too narrow. The cell has 144 sites, on r²SCAN's lattice, with one mean-value k-point and smooth cutoffs centred on 510 eV (HSE06 and HISS) and 540 eV (DD-r²SCAN and r²SCAN). Each charge's start came from a search of many sites, shapes and spins in r²SCAN and HSE06, on an earlier build. HSE06 relaxed those starts. To find two states that a downhill path joins, one charge's structure is then given the other charge and relaxed. Each method relaxed both states at those spins, and followed each along the line through the minima, with closed shells kept unpolarised. Lower electronic states were searched for at both minima's structures, and not at the other points. The points take a looser SCF tolerance than the default, which moved a test's energy by under 0.2 meV. Where the carrier leaves its orbital on the defect, the difference of the two curves is extended as a straight line. Levels have Kumagai and Oba's correction (Phys. Rev. B 89, 195205), and count from that method's own band edges. The ions beyond the cell are added, as a second vibration that a point charge displaces, to the relaxation energies, Huang–Rhys factors, light, barriers and cross-sections. Cross-sections follow Alkauskas, Yan and Van de Walle (Phys. Rev. B 90, 075202), on each method's anharmonic curves. All take HSE06's electron–phonon coupling with the bands within 26 meV of the edge, uncorrected for the cell's charge, and a point charge's Sommerfeld factor at HSE06's harmonic mean mass. That analysis is by our own code. There is no spin–orbit coupling, dispersion term, vibrational entropy or narrowing of the gap by vibrations.", "lab_check": {"result": "This kind missed most of the marks that were set before it was compared with measurements. Only its levels passed. The figures are HSE06's, mostly for Si, Ge and GaN, and no gate oxide or silicon nitride was checked.", "levels": "Passed in HSE06 and DD-r²SCAN, and missed in the other two. 55 of 57 were found, and missed by 0.13 eV on average (10% of the gap), and by up to 0.67. DD-r²SCAN's missed by 0.13, HISS's by 0.18 and r²SCAN's by 0.28. Differences within a host missed by 0.14 eV, which is 90% of their mean size, though those over 0.2 eV had the right sign in 93% of pairs. The only three in oxides (Ga₂O₃ and ZnO) were all about 0.4 eV too shallow (34 to 71% of their depth). HSE06's gaps of GaN and AlN are 8% too narrow, and the other hybrids' 5 to 16% too wide. Oxides' gaps may be further off.", "relaxation_energies": "Missed. 20 were too large by 0.17 eV on average (53% of the measured mean), as an offset and not a factor, and the other hybrids' were larger still. In GaN about 0.07 eV of that comes from how the measured ones are defined. Changes within a host were good to 28%, and those over 0.1 eV had the right sign in 96% of pairs. Ten phonon energies were 37% too low, largely as they leave out the ions beyond the cell.", "light": "Missed. All 16 energies were too low, by 0.45 eV on average (17%; DD-r²SCAN's missed by 12% and HISS's by 11%) and by up to 1.3 in ZnO, though changes over 0.2 eV within a host all had the right sign. Ten widths in GaN were within 11% on average, but their order was unreliable.", "cross_sections": "Missed badly. 30 of 44 got a value. The 16 that release under three times their relaxation energy were off by a median factor of 10, and by up to 10⁵. The other 14 were off by a median factor of about 6,000, and by up to 10¹⁰ or more, nearly all too low, as were all 7 at attractive centres.", "barriers": "Missed. The cross-sections' own had a value for only 11, which missed by 0.02 eV on average, or as much as their size. Of the 16 classical barriers on the curves, 8 were under 0.1 eV, and the rest were 0.12 to 2.3 eV. So a high barrier or a small cross-section here doesn't show that the real capture is slow."}, "known_error": "A random sample, of 69 levels of 25 defects, was repeated in HSE06 in a cell about twice as large, at one k-point. In gaps over 2 eV the levels moved by 0.3% of the gap on average, the relaxation energies by 1.5% of their mean and the barriers by 5% of theirs. In narrower gaps those were 1.3%, 7% and 27%, the last mostly in a few cases. Cross-sections typically moved under twofold, but at worst by over 10⁵ (in Ge). By the later, fuller set of those repeats, about one in nine distances between the minima, and one in seven Huang–Rhys factors, moved by 10% or more. Searching 26 crossings in all coordinates changed their barriers by about 20% of their mean, and lowered 5 by over 0.1 eV. In a small cell, VASP's HSE06 repeated 172 sums of the two relaxation energies to 0.3% of their mean in the wider gaps, and to 0.5% in the narrower. In one more it ended in another electronic state, and was 55% higher. A barrier that rests on an extended curve is rough. Searching 61 defects again, with three times the random moves, found a lower state at 7 of their 183 stable charges (4%).", "definitions": "Q is the mass-weighted distance along the straight line from the higher charge's minimum (x = 0) to the lower's (x = 1). A charge's relaxation energy is its energy at the other's structure above its own minimum. Its phonon energy is from the cell's curvature along Q about that minimum, and its Huang–Rhys factor counts the phonons in its relaxation. A barrier on the curves is the least classical energy at which the two states meet, with the carrier at its band's edge. Tunnelling or a crossing off the line can make a real activation energy far lower, and a repulsive centre's field adds to it. Marcus's is (released − λ)²/4λ, for the mean relaxation energy λ, where the two are within twofold. A capture is inverted if it releases more than the final charge's relaxation energy. Light's energies are vertical ones, between the level and that band's edge. They're given where they lie in the gap and both charges keep the carrier on the defect, and don't show that it glows. A width is at half height, for a Gaussian. It takes one vibration along the line for all those in the cell, and so is narrower than they would give wherever soft and stiff ones both take part. A cross-section is for direct capture by many phonons alone, into one final structure, and is the coefficient over √(3kT/m), with the density-of-states mass. It leaves out capture through excited or hydrogen-like states, other vibrations, Auger capture and light, so a real one can be far larger. The carrier is taken to be in its band, though many oxides trap holes by themselves. A host's atom between the sites, with an empty site beside it, has sometimes just swung aside by about 1 Å, with its bonds whole. A small v is a vacancy.", "notes_with_values_in_HSE06_unless_they_name_another_method": ["In this host HSE06 traps a hole with no defect, about 0.18 eV from its band's edge. So a defect binds one only by as much as its level is deeper than that."], "band_gap_eV": {"HSE06": 5.29, "DD-r²SCAN": 6.01, "HISS": 6.14, "r²SCAN": 4.15}, "level_above_valence_band_eV": {"HSE06": 3.54, "DD-r²SCAN": 3.79, "HISS": 3.95, "r²SCAN": 2.87}, "distance_between_the_minima_u½Å": {"HSE06": 1.63, "DD-r²SCAN": 1.61, "HISS": 1.58, "r²SCAN": 1.52}, "longest_move_of_an_atom_Å": {"HSE06": 0.11, "DD-r²SCAN": 0.11, "HISS": 0.11, "r²SCAN": 0.11}, "part_of_each_relaxation_energy_from_ions_beyond_the_cell_eV": 0.27, "states": [{"charge": 1, "net_spin_μB": 1, "structure_in_HSE06": "One W lies on a 7-fold site of Zr, with 7 O at 1.91 to 2.24 Å.", "relaxation_energy_eV": {"HSE06": 0.96, "DD-r²SCAN": 0.99, "HISS": 1.04, "r²SCAN": 0.86}, "phonon_energy_meV": {"HSE06": 48, "DD-r²SCAN": 50, "HISS": 53, "r²SCAN": 48}, "Huang_Rhys_factor": {"HSE06": 17.0, "DD-r²SCAN": 17.0, "HISS": 18.0, "r²SCAN": 15.0}}, {"charge": 0, "net_spin_μB": 2, "structure_in_HSE06": "One W lies on a 7-fold site of Zr, with 7 O at 2.02 to 2.20 Å.", "relaxation_energy_eV": {"HSE06": 0.98, "DD-r²SCAN": 1.02, "HISS": 1.08, "r²SCAN": 0.84}, "phonon_energy_meV": {"HSE06": 47, "DD-r²SCAN": 48, "HISS": 51, "r²SCAN": 46}, "Huang_Rhys_factor": {"HSE06": 18.0, "DD-r²SCAN": 19.0, "HISS": 19.0, "r²SCAN": 16.0}}], "electron_capture": {"reaction": "W_Zr(+1) + e⁻ → W_Zr(0)", "centre": "attractive", "energy_released_eV": {"HSE06": 1.75, "DD-r²SCAN": 2.22, "HISS": 2.19, "r²SCAN": 1.28}, "barrier_rests_on_an_extended_curve_in": "DD-r²SCAN, HISS and r²SCAN", "barrier_on_the_curves_eV": {"r²SCAN": 0.06}, "Marcus's_barrier_eV": {"HSE06": 0.16, "DD-r²SCAN": 0.37, "HISS": 0.3, "r²SCAN": 0.05}, "emitted_light_eV": {"HSE06": 0.78, "DD-r²SCAN": 1.21, "HISS": 1.11, "r²SCAN": 0.44}, "its_width_at_0_K_eV": {"HSE06": 0.56, "DD-r²SCAN": 0.58, "HISS": 0.61}, "absorbed_light_that_frees_the_carrier_eV": {"HSE06": 2.71, "DD-r²SCAN": 3.21, "HISS": 3.23, "r²SCAN": 2.14}, "doubts_on_the_cross_section": "An attractive centre often captures much faster through its hydrogen-like states.", "direct_multiphonon_cross_section_at_300_K_cm²": {"HSE06": 4.1e-16, "DD-r²SCAN": 7.1e-18, "HISS": 3.2e-17, "r²SCAN": 3.4e-15}, "its_range_among_the_hybrids_in_decades": 1.8, "in_HSE06": {"coupling_eV_per_u½Å": 0.012, "coupling_taken_at": "W_Zr(0)", "Sommerfeld_factor_at_300_K": 9.7, "coefficient_at_300_K_cm³_per_s": 2.8e-09, "cross_section_cm²": {"150 K": 5e-16, "450 K": 4.9e-16}, "its_activation_energy_near_300_K_eV": 0.01}}, "hole_capture": {"reaction": "W_Zr(0) + h⁺ → W_Zr(+1)", "centre": "neutral", "energy_released_eV": {"HSE06": 3.54, "DD-r²SCAN": 3.79, "HISS": 3.95, "r²SCAN": 2.87}, "barrier_rests_on_an_extended_curve_in": "HSE06, DD-r²SCAN, HISS and r²SCAN", "Marcus's_barrier_eV": {"HSE06": 1.71, "DD-r²SCAN": 1.93, "HISS": 1.97, "r²SCAN": 1.2}, "emitted_light_eV": {"HSE06": 2.58, "DD-r²SCAN": 2.8, "HISS": 2.91, "r²SCAN": 2.02}, "its_width_at_0_K_eV": {"HSE06": 0.54, "DD-r²SCAN": 0.55, "HISS": 0.57, "r²SCAN": 0.52}, "absorbed_light_that_frees_the_carrier_eV": {"HSE06": 4.51, "DD-r²SCAN": 4.8, "HISS": 5.02, "r²SCAN": 3.71}, "doubts_on_the_cross_section": "In HSE06 the capture releases over three times its relaxation energy, where one vibration gives far too little, and other routes usually take over.", "direct_multiphonon_cross_section_at_300_K_cm²": {"HSE06": "under 1e-24", "DD-r²SCAN": "under 1e-24", "HISS": "under 1e-24", "r²SCAN": 1.4e-24}, "in_HSE06": {"coupling_eV_per_u½Å": 0.028, "coupling_taken_at": "W_Zr(+1)", "Sommerfeld_factor_at_300_K": 1.0}}, "agreement_between_methods": {"the_level_lies": {"in the gap's upper half": "HSE06, DD-r²SCAN, HISS and r²SCAN"}, "the_lower_barrier_on_the_curves_is": {"the electron's": "HSE06, DD-r²SCAN, HISS and r²SCAN"}, "the_electron's_capture_is": {"inverted": "HSE06, DD-r²SCAN, HISS and r²SCAN"}, "the_hole's_capture_is": {"inverted": "HSE06, DD-r²SCAN, HISS and r²SCAN"}, "range_of_λ_among_the_hybrids_as_percent_of_its_mean": 9}, "atoms_in_HSE06": {"orbital_that_takes_the_carrier": "By Löwdin's projections at x = 0.5 and one k-point, which can make like atoms differ, it has 67% on W1 (mostly d) and 7% on O1 (mostly p), and 1% on the half of the atoms that is furthest from the defect.", "bonds_and_near_distances_that_change_most_Å_from_+1_to_0": ["O1–W1 1.911 → 2.063", "Zr3–O1 2.181 → 2.053", "O4–W1 2.037 → 2.127", "O1–Zr1 2.210 → 2.127", "Zr2–O4 2.332 → 2.256", "O2–W1 1.949 → 2.021"], "columns": "atom | place at x = 0, in Å from the defect's middle | move to x = 1, in Å | moments at x = 0 and 1, in μB | Bader charges likewise", "nearest_atoms": ["W1 | 0.00 0.00 0.00 | 0.04 0.04 -0.02 | 0.76 1.52 | 2.88 2.50", "O1 | -1.11 -1.39 0.71 | -0.07 -0.05 0.04 | 0.02 0.06 | -1.25 -1.30", "O2 | -1.55 1.16 -0.26 | -0.09 -0.02 0.00 | 0.03 0.04 | -1.27 -1.30", "O3 | -0.72 -0.62 -1.79 | -0.02 -0.03 -0.01 | 0.02 0.03 | -1.28 -1.30", "O4 | 1.50 -1.04 -0.91 | 0.09 -0.03 -0.06 | 0.02 0.04 | -1.33 -1.36", "O5 | 0.61 1.47 1.35 | 0.05 0.04 0.07 | 0.03 0.04 | -1.34 -1.36", "O6 | 1.11 -0.97 1.61 | 0.02 0.00 -0.02 | 0.01 0.03 | -1.34 -1.36", "O7 | 1.09 1.55 -1.20 | 0.00 0.02 0.01 | 0.01 0.03 | -1.36 -1.36", "Zr1 | -0.40 -2.13 2.67 | -0.02 0.03 -0.04 | 0.01 0.02 | 2.73 2.73", "Zr2 | 2.70 0.49 -2.19 | -0.01 -0.02 0.01 | 0.01 0.01 | 2.73 2.73", "Zr3 | -2.91 -2.58 0.43 | 0.04 0.02 0.02 | 0.01 0.02 | 2.74 2.73"]}, "curves_in_HSE06": {"columns": "x | Q in u½Å | the cell's energy in eV above its own minimum, of W_Zr(+1) | of W_Zr(0). Brackets mark a point that the curve leaves out, as one charge's electrons are changing their state there or before it, and a dash one that wasn't obtained.", "points": ["-1.72 | -2.79 | 2.622 | –", "-1.29 | -2.10 | 1.420 | –", "-0.87 | -1.42 | 0.617 | (2.263)", "-0.44 | -0.72 | 0.151 | 1.463", "0.00 | 0.00 | 0.000 | 0.706", "0.25 | 0.41 | 0.045 | 0.396", "0.50 | 0.81 | 0.178 | 0.175", "0.75 | 1.22 | 0.393 | 0.044", "1.00 | 1.63 | 0.685 | 0.000", "1.45 | 2.35 | 1.375 | 0.138", "1.93 | 3.14 | (2.349) | 0.599", "2.43 | 3.95 | – | 1.403", "2.94 | 4.78 | – | 2.608"]}, "host_crystal": {"primitive_cell_Å": ["5.1534 0.0000 -0.0098", "0.0000 5.2249 0.0000", "-0.8617 0.0000 5.2606"], "supercell_matrix": [[-1, -2, -1], [1, -2, 1], [-2, 1, 1]], "nearest_image_Å": 12.5, "means_over_directions_in_r²SCAN": {"optical_permittivity": 4.86, "static_permittivity": 20.1, "mean_longitudinal_optical_phonon_meV": 87}, "masses_of_one_band_and_valley_in_HSE06": {"electron": {"density_of_states": 3.1, "harmonic_mean": 1.4}, "hole": {"density_of_states": 3.3, "harmonic_mean": 2.6}}}, "run_times": ["HSE06 relaxation and search for lower electronic states in our DFT code, 3 runs (144 atoms): 23 to 32 s each on one H100.", "HSE06 in our DFT code: both charges' relaxations, the points of both curves, and the searches for lower electronic states (144 atoms): 226 s on one H100.", "HSE06 relaxation of the perfect supercell, and band edges in the primitive cell, in our DFT code (144 atoms): 16 s on one H200.", "HSE06 electron–phonon couplings with the band edges in our DFT code (144 atoms): 194 s on one H100.", "DD-r²SCAN in our DFT code: both charges' relaxations, the points of both curves, and the searches for lower electronic states (144 atoms): 285 s on one H100.", "DD-r²SCAN relaxation of the perfect supercell, and band edges in the primitive cell, in our DFT code (144 atoms): 24 s on one H200.", "HISS in our DFT code: both charges' relaxations, the points of both curves, and the searches for lower electronic states (144 atoms): 293 s on one H100.", "HISS relaxation of the perfect supercell, and band edges in the primitive cell, in our DFT code (144 atoms): 33 s on one H200.", "r²SCAN in our DFT code: both charges' relaxations, the points of both curves, and the searches for lower electronic states (144 atoms): 1,109 s on 32 vCPUs (AMD EPYC 9755).", "r²SCAN relaxation of the perfect supercell, and band edges in the primitive cell, in our DFT code (144 atoms): 12 s on 32 vCPUs (AMD EPYC)."]}